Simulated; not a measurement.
{"formula": "Rb2TeO3", "space_group": "C2/m", "property": "surface energy and band edges", "of": {"face": "(2 0 -1)", "termination": "half a plane of Rb, with O at 0.50 Å beneath it as cut"}, "method": {"name": "r²SCAN on a slab", "program": "dft"}, "notes": ["The cut leaves half of one plane on each side, and a face that ends in a whole plane can have very different values.", "The cut breaks 8.4 Rb–O (2.78 to 2.87 Å) and 3.4 Rb–Te (3.93 Å) bonds per nm², besides 6.8 Rb–O (3.77 Å) contacts, for the two new faces together.", "The slab is bare and stoichiometric. A learned potential (PET-OMat) chose its cut and starting positions, from which r²SCAN relaxed it, with its middle held.", "The values leave out spin–orbit coupling.", "The remaining notes are on the crystal's structure and ground state.", "A real form can lie above another if it is made at high pressure or temperature. DFT can also misrank two forms, as r²SCAN puts rutile above anatase, and hcp Co above bcc.", "The gap in r²SCAN is typically 20 to 30% too narrow, by our tests."], "caution": "Some of these results are doubtful; see the notes after them.", "values": {"surface_energy_J_per_m2": null, "ionisation_energy_eV": null, "electron_affinity_eV": null}, "structure": {"cell": {"a": 11.636, "b": 6.448, "c": 7.506, "beta": 93.78}, "sites": [["Rb", "2a", 0, 0, 0], ["Rb", "2c", 0, 0, 0.5], ["Rb", "4i", 0.3187, 0, 0.3663], ["Te", "4i", 0.3353, 0, 0.8452], ["O", "4i", 0.1822, 0, 0.7594], ["O", "8j", 0.1095, 0.2775, 0.2812]], "relaxed_in": "r²SCAN", "starting_structure": "a calculated one from the Materials Project", "slab": {"atoms": 120, "thickness_A": 23.7, "surface_cell": {"a": 9.74, "b": 12.9, "gamma": 109.3}}}, "ground_state": {"method": "r²SCAN", "program": "dft", "energy_above_hull_meV_per_atom": 11, "magnetic_order": "none"}, "notes_on_the_results": {"notes": ["More than 3.5 Å below the face, neighbouring atoms move 1.0 Å against each other as the slab relaxes, so it may no longer be a piece of this crystal. So its figures are unreliable, and none is given as a value.", "The remaining notes are on the crystal's structure and ground state.", "The crystal lies 11 meV per atom above another structure of this formula, one built by analogy with a form of K₂TeO₃, in space group P-3."], "on_the_method": {"known_error": "None applies, since it gives no value."}}, "run_times": {"this_property": ["The learned potential PET-OMat, first guess at the structure, which DFT may not use (12 atoms): 11 s on 4 vCPUs (AMD EPYC).", "The learned potential PET-OMat, screening and relaxations of candidate slabs, 3 runs (at most 128 atoms): from 2.6 min (1 face) to 13 min (12 faces) on 16 vCPUs (AMD EPYC), summing to 19 min.", "r²SCAN relaxation in a fixed cell, 6 runs (cell with vacuum): from 21 s (36 atoms, 9 k-points, 6 steps) to 2.4 min (120 atoms, 4 k-points, 7 steps) on 16 vCPUs (AMD EPYC), summing to 6.0 min.", "r²SCAN single point, 8 runs: from 10 s (24 atoms, 36 k-points) to 84 s (120 atoms, 6 k-points, cell with vacuum) on 16 vCPUs, summing to 4.4 min.", "r²SCAN single point, 2 runs: 11 s (12 atoms, 60 k-points) and 21 s (24 atoms, 4 k-points, cell with vacuum) on 4 vCPUs.", "r²SCAN single point with band energies, 3 runs (cell with vacuum): from 32 s (36 atoms, 12 k-points, bands at 20 k-points) to 3.0 min (120 atoms, 6 k-points, bands at 14 k-points) on 16 vCPUs (AMD EPYC), summing to 4.8 min.", "r²SCAN single point with band energies, 2 runs (12 atoms, bands at 1 k-point): 7 s (18 k-points) and 10 s (36 k-points) on 4 vCPUs (Intel Xeon).", "HSE06 single point with band energies (12 atoms, 18 k-points, bands at 5 k-points): 51 s on 16 vCPUs (Intel Xeon).", "HSE06 single point (24 atoms, 4 k-points, cell with vacuum): 28 s on 16 vCPUs (AMD EPYC).", "Together these used 9.6 vCPU-hours.", "These runs were for 3 cuts of its faces together."]}}